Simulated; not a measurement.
{"formula": "Mn4AuAlC2", "space_group": "P-6m2", "property": "altermagnetism and spin splitting", "method": {"name": "r²SCAN", "program": "dft", "known_error": "Its classing of a given order agreed with a second analysis for all 137 antiferromagnets in our tests, and r²SCAN overstated the largest splitting by 40% in the one metal that we set against photoemission (Yang et al., arXiv:2405.12575)."}, "notes": ["The remaining notes are on the crystal's structure and ground state.", "r²SCAN can give a metal moments that are too large, or that the real one lacks, and can choose the wrong order."], "structure": {"cell": {"a": 2.907, "c": 12.906}, "sites": [["Mn", "2g", 0, 0, 0.3376], ["Mn", "2h", "1/3", "2/3", 0.1723], ["Au", "1a", 0, 0, 0], ["Al", "1d", "1/3", "2/3", 0.5], ["C", "2i", "2/3", "1/3", 0.2549]], "relaxed_in": "r²SCAN", "starting_structure": "a calculated one from the Open Quantum Materials Database"}, "values": {"is_altermagnet": true, "largest_spin_moment_within_a_sphere_μB": 2.71, "wave_type": "g", "mean_splitting_in_the_top_1_eV_of_filled_states_eV": 0.031, "mean_splitting_in_the_bottom_1_eV_of_empty_states_eV": 0.022, "largest_splitting_in_those_filled_states_eV": 0.272, "largest_spin_polarisation_of_a_current_percent": 0, "is_clearly_below_other_sorts_of_order": false, "best_other_order_less_best_altermagnet_meV_per_magnetic_atom": 1.0}, "ground_state": {"method": "r²SCAN", "program": "dft", "energy_above_hull_meV_per_atom": 76, "magnetic_order": "antiferromagnetic"}, "notes_on_the_results": {"notes": ["In the calculated order, spins are parallel out to 3.98 Å, and opposed in all of the Mn1–Mn1 pairs at 4.19 Å and in all of the Mn2–Mn2 pairs at 4.45 Å. An element's sites are numbered as they come in the structure. The real crystal's pattern can be another.", "It is an altermagnet, of g-wave type. No translation or inversion takes one spin's atoms to the other's, but a sixfold rotoinversion does. So the two spins' bands are split, with a sign that changes across four surfaces through Γ. Of the orders that were searched, the best that isn't an altermagnet lies within 4 meV per Mn of it, which is too close to rank. That compares the best order of each sort on the structure and k-points of the search's rougher runs, and so leaves out what each gains by relaxing. The two oppose about the same shares of the near pairs of spins, so a list of orders by those shares may show them as one. An order that alternates from cell to cell is no altermagnet. For each of the 3 distinct ways to double the cell, the one that is most like this order was also run, with no atom moved from this order's own relaxed structure. The lowest of those, which alternates across the (001) planes, lies 16 meV per Mn higher. The energy that is given for the best other order counts the lowest of the doubled cells too.", "The splittings leave out spin–orbit coupling, and are between each band and the same band of the other spin at its k-point. A mean splitting is over a mesh of 1,009 k-points that is skewed to keep off the planes where symmetry allows no splitting. The largest splitting found in the top 1 eV of the filled states is 0.27 eV, between −1.21 and −0.94 eV from the Fermi level, at a point near k = (0.29, 0.16, 0.31). Bands are paired in order of energy, which understates a splitting where they cross. By its symmetry, a current is unpolarised in every direction. Here k is in the reciprocal axes of the conventional cell."]}, "run_times": {"this_property": ["r²SCAN single point with band energies (8 atoms, 1,156 k-points, bands at 504 k-points, spin-polarised): 26 s on 16 vCPUs (Intel Xeon).", "r²SCAN single point (8 atoms, 784 k-points, spin-polarised): 67 s on 4 vCPUs (Intel Xeon).", "r²SCAN single point, 3 runs (16 atoms, 392 k-points, spin-polarised): 19 to 64 s each on 16 vCPUs (Intel Xeon), summing to 1.9 min.", "Together these used 43 vCPU-minutes."]}}